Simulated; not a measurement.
{"formula": "Na2PtO3", "space_group": "Fddd", "property": "Bader charges", "method": {"name": "r²SCAN, with Bader's analysis of the density", "program": "our DFT code", "known_error": "In our tests on over 100 crystals, our DFT code's and VASP's mean charges of an element differed by 0.01 e in the median, and by about 0.3 e at most, in perchlorates, where our DFT code's match a calculation with all the electrons."}, "notes": ["A Bader charge is not an oxidation state: in a salt it's usually smaller, and in an alloy it also counts how the atoms share the space.", "Our own script averages the atoms' charges, and gives any maximum of the density on a bond between two like atoms of a non-metal or metalloid to those atoms.", "The values leave out spin–orbit coupling.", "The remaining notes are on the crystal's structure and ground state.", "In our tests on compounds of Rh, Ir, Pd, Pt or Au with oxygen or a halogen, the gap in r²SCAN was typically 30 to 50% narrower than HSE06's, which may itself be too wide."], "structure": {"origin_choice": 2, "cell": {"a": 6.37, "b": 8.932, "c": 18.749}, "sites": [["Na", "16g", 0.125, 0.125, 0.0455], ["Na", "16g", 0.125, 0.125, 0.3692], ["Pt", "16g", 0.125, 0.125, 0.5414], ["O", "16e", 0.4154, 0.125, 0.125], ["O", "32h", 0.1018, 0.355, 0.7144]], "relaxed_in": "r²SCAN", "starting_structure": "a measured one from the Crystallography Open Database"}, "values": {"mean_charges_e": {"Na": 0.87, "Pt": 1.5, "O": -1.08}, "mean_basin_volumes_Å3": {"Na": 7.4, "Pt": 13.2, "O": 12.9}}, "ground_state": {"method": "r²SCAN", "program": "our DFT code", "energy_above_hull_meV_per_atom": 0, "magnetic_order": "none"}, "run_times": {"this_property": ["Our DFT code, r²SCAN single point with Bader charges (24 atoms, 144 k-points): 40 s on 4 vCPUs (AMD EPYC)."]}}